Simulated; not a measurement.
{"formula": "NaBiCu2F8", "space_group": "I422", "property": "band gap", "method": {"name": "HSE06, without phonons or spin–orbit coupling, but for the values that name the coupling", "program": "dft", "known_error": "In our tests on 44 magnetic insulators of 3d metals, HSE06 missed the measured gap, mostly an edge of absorption, by 0.7 eV on average, and was usually too wide."}, "notes": ["Whether the gap is direct is judged in the zone of the magnetic cell, which is twice as large as the crystal's primitive cell and folds its bands.", "Excitations within a partly filled d shell can absorb light far below this gap.", "That is with the moments along c, and is only an estimate, since a magnet's band edges may be other states in the two methods.", "The remaining notes are on the crystal's structure and ground state.", "r²SCAN can choose the wrong magnetic order, or give one to a crystal that really has none."], "values": {"band_gap_eV": 4.86, "gap_type": "indirect", "least_direct_gap_eV": 4.99, "band_gap_with_spin_orbit_eV": 4.79, "sizes_of_the_largest_moments_within_atomic_spheres_μB": {"Cu": 0.81}}, "structure": {"cell": {"a": 5.432, "c": 10.415}, "sites": [["Na", "2a", 0, 0, 0], ["Bi", "2b", 0, 0, 0.5], ["Cu", "4d", 0, 0.5, 0.25], ["F", "16k", 0.1737, 0.3185, 0.6239]], "relaxed_in": "r²SCAN", "starting_structure": "a calculated one, made by putting other elements into a structure from the Materials Project or the Crystallography Open Database and relaxing it with the learned potential PET-OMat"}, "ground_state": {"method": "r²SCAN", "program": "dft", "energy_above_hull_meV_per_atom": 0, "band_gap_eV": 2.29, "band_gap_with_spin_orbit_eV": 2.22, "magnetic_order": "antiferromagnetic"}, "notes_on_the_results": {"notes": ["The gap with spin–orbit coupling is HSE06's, less the 0.07 eV that the coupling takes from the gap in r²SCAN on this structure."]}, "run_times": {"this_property": ["HSE06 single point (24 atoms, 32 k-points, spin-polarised): 42 s on 16 vCPUs (AMD EPYC)."]}}